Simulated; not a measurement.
{"formula": "CaSiF6", "space_group": "Fm-3m", "property": "phonon spectrum", "method": {"name": "harmonic phonons by finite displacements in r²SCAN", "program": "Our DFT code for the forces and phonopy 4.13 for the interpolation, with our own scripts for the force constants and sums", "known_error": "In our tests of r²SCAN, 11 of 136 crystals with a measured structure had an imaginary mode, and in 7 crystals whose lowest mode was at 20i to 73i cm⁻¹, VASP's lay within 9 cm⁻¹ of it."}, "notes": ["The force constants are from frozen waves at 8 distinct wavevectors, on a superlattice that is at least 22 Å across.", "The LO–TO splitting is from Born charges and ε∞ found by perturbation theory in our DFT code with r²SCAN.", "The optical frequencies at Γ are without the shift of the longitudinal modes.", "The zone's boundary is listed only where a wave doubles the cell.", "The dispersion's lines are in the reciprocal axes of the conventional cell, and run from Γ up to the wave that doubles the primitive cell. A point with * is interpolated, which is least sure for the lowest branches, and can make a real mode imaginary. At ζ = 0 the longitudinal modes have their shift for that direction.", "A negative frequency is an imaginary one.", "The remaining notes are on the crystal's structure and ground state.", "The gap of a halide in r²SCAN is typically 25 to 35% too narrow, by our tests."], "caution": "Some of these results are doubtful; see the notes after them.", "structure": {"cell": {"a": 7.866}, "sites": [["Ca", "4a", 0, 0, 0], ["Si", "4b", 0.5, 0.5, 0.5], ["F", "24e", 0.2851, 0, 0]], "relaxed_in": "r²SCAN", "starting_structure": "a calculated one, made by putting other elements into a structure from the Materials Project or the Crystallography Open Database and relaxing it with the learned potential PET-OMat"}, "values": {"has_imaginary_modes": true, "most_imaginary_frequency_cm-1": -34, "most_imaginary_at": "Γ", "highest_frequency_cm-1": 836, "optical_frequencies_at_gamma_cm-1": [-34, -34, -34, 239, 239, 239, 244, 244, 244, 381, 381, 381, 497, 497, 497, 505, 505, 711, 717, 717, 717], "highest_longitudinal_frequency_at_gamma_cm-1": 836, "frequencies_at_zone_boundary_cm-1": {"X": [-34, 55, 55, 78, 78, 97, 237, 237, 238, 246, 249, 249, 371, 371, 383, 503, 503, 505, 517, 579, 705, 725, 725, 744], "L": [39, 50, 50, 124, 124, 157, 233, 233, 239, 251, 251, 272, 375, 375, 384, 484, 484, 498, 508, 508, 713, 715, 715, 832]}, "dispersion_cm-1": {"(ζ, 0, 0)": {"ζ = 0": [-34, -34, -34, 0, 0, 0, 239, 239, 244, 244, 244, 313, 381, 381, 381, 497, 497, 499, 505, 505, 711, 717, 717, 836], "ζ = 1/4*": [-34, -14, -14, 23, 23, 86, 240, 240, 244, 244, 244, 298, 379, 379, 381, 495, 498, 498, 505, 512, 711, 718, 718, 829], "ζ = 1/2": [-34, 39, 39, 49, 49, 142, 238, 238, 245, 246, 246, 260, 376, 376, 382, 496, 500, 500, 505, 530, 710, 721, 721, 804], "ζ = 3/4*": [-33, 51, 51, 71, 71, 130, 237, 237, 239, 246, 248, 248, 372, 372, 383, 502, 502, 505, 509, 559, 707, 723, 723, 767], "ζ = 1": [-34, 55, 55, 78, 78, 97, 237, 237, 238, 246, 249, 249, 371, 371, 383, 503, 503, 505, 517, 579, 705, 725, 725, 744]}, "(ζ, ζ, 0)": {"ζ = 0": [-34, -34, -34, 0, 0, 0, 239, 239, 244, 244, 244, 313, 381, 381, 381, 497, 497, 499, 505, 505, 711, 717, 717, 836], "ζ = 1/4*": [-19, -3, 23, 33, 80, 94, 237, 240, 243, 245, 247, 297, 379, 380, 380, 489, 496, 499, 507, 509, 711, 715, 720, 831], "ζ = 1/2": [44, 46, 52, 63, 123, 147, 231, 238, 245, 247, 248, 266, 375, 377, 378, 484, 495, 505, 508, 521, 710, 715, 727, 810], "ζ = 3/4*": [22, 69, 72, 88, 96, 111, 234, 237, 241, 247, 247, 256, 372, 373, 380, 495, 500, 506, 514, 550, 707, 721, 738, 764], "ζ = 1": [-34, 55, 55, 78, 78, 97, 237, 237, 238, 246, 249, 249, 371, 371, 383, 503, 503, 505, 517, 579, 705, 725, 725, 744]}, "(ζ, ζ, ζ)": {"ζ = 0": [-34, -34, -34, 0, 0, 0, 239, 239, 244, 244, 244, 313, 381, 381, 381, 497, 497, 499, 505, 505, 711, 717, 717, 836], "ζ = 1/8*": [-28, -25, -25, 44, 44, 54, 239, 239, 243, 245, 245, 308, 380, 380, 382, 494, 494, 498, 506, 506, 711, 716, 716, 836], "ζ = 1/4": [12, 26, 26, 83, 83, 102, 237, 237, 241, 247, 247, 297, 378, 378, 382, 490, 490, 498, 507, 507, 712, 716, 716, 835], "ζ = 3/8*": [33, 44, 44, 112, 112, 140, 235, 235, 240, 250, 250, 281, 376, 376, 383, 486, 486, 498, 507, 507, 713, 715, 715, 833], "ζ = 1/2": [39, 50, 50, 124, 124, 157, 233, 233, 239, 251, 251, 272, 375, 375, 384, 484, 484, 498, 508, 508, 713, 715, 715, 832]}}, "density_of_states": {"bin_width_cm-1": 50, "percent_of_modes": [6, 11, 7, 0, 21, 4, 0, 12, 0, 8, 13, 1, 0, 0, 13, 2, 2], "percent_imaginary": 1.5}, "mean_frequency_cm-1": null, "zero_point_energy_meV_per_atom": null, "vibrational_entropy_J_per_K_mol_atoms": null, "isochoric_heat_capacity_J_per_K_mol_atoms": null}, "ground_state": {"method": "r²SCAN", "program": "our DFT code", "energy_above_hull_meV_per_atom": 0, "magnetic_order": "none"}, "notes_on_the_results": {"notes": ["There are imaginary modes at 3 of the 8 wavevectors that were calculated. The lowest calculated mode is 34i cm⁻¹ at Γ. It has 100% of its kinetic energy on F. F moves furthest. So the crystal would distort at 0 K, unless zero-point motion prevents it. Heat can make such a structure stable, which harmonic phonons can't show.", "The sums over the modes don't count as values, since they need every mode to be real. With every imaginary mode, which is 1.5% of all, taken as a real one of the same size, the sums over the zone give a mean frequency of 355 cm⁻¹, a zero-point energy of 66.1 meV per atom, and at 298 K an entropy of 23.2 and a heat capacity of 18.9 J/(K·mol of atoms). The lowest gap in the spectrum runs from 157 to 231 cm⁻¹."]}, "run_times": {"this_property": ["Our DFT code, r²SCAN single point, 32 runs: from 6 s (8 atoms, 4×4×4 k-mesh) to 37 s (32 atoms, 16 k-points) on 4 vCPUs (AMD EPYC), summing to 12 min.", "Our DFT code, r²SCAN DFPT permittivity and Born charges with their ground state (8 atoms, 4×4×4 k-mesh, further k-points of its own for the field's response): 10 s on 4 vCPUs (AMD EPYC).", "phonopy, phonon spectrum and thermal properties from given force constants (8 atoms): 2 s on 4 vCPUs (AMD EPYC).", "phonopy, phonon density of states from given force constants (8 atoms): 2 s on 4 vCPUs (AMD EPYC).", "phonopy, phonon dispersion from given force constants (8 atoms): 2 s on 4 vCPUs (AMD EPYC).", "Together these used 49 vCPU-minutes."]}}